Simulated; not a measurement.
{"formula": "GeSeS", "space_group": "P2_1/c", "property": "point defect", "of": {"defect": "F on Se's site"}, "method": {"name": "HSE06 supercell at one k-point, with the atoms held where r²SCAN+rVV10 left them after a search in PBEsol, and corrected for its size", "program": "VASP 6.6.1, with our DFT code for the band gap and the permittivities, and pydefect 0.10.1 for the correction", "known_error": "Twenty donors' levels were 0.13 eV from measured ones on average, but the eight deeper than 0.1 eV were 0.3 off and the worst 1.2."}, "notes": ["Charges from +1 to −1 were calculated, in a supercell of 48 atoms whose images lie 11.5 Å apart. There, at one mean-value k-point, away from Γ, VASP relaxed ten defect structures with PBEsol, and then, with r²SCAN+rVV10, the best at each charge that the defect held. A relaxation stops, often at its first step in the second functional, once it is predicted to gain under 4 meV more in the first or 8 meV in the second, and that gain is counted. One that runs out of steps may have up to 50 meV left. The size correction (after Kumagai and Oba) uses a static permittivity of 5.7 to 8.2 by axis.", "Only the nearest neighbours are listed, so longer bonds may be left out.", "The remaining notes are on the crystal's structure and ground state.", "The gap in r²SCAN+rVV10 is typically 20 to 30% too narrow, by our tests."], "caution": "Some of these results are doubtful; see the notes after them.", "structure": {"cell": {"a": 6.207, "b": 8.434, "c": 5.989, "beta": 99.86}, "sites": [["Ge", "4e", 0.1269, 0.1388, 0.1275], ["Se", "4e", 0.2529, 0.6076, 0.5073], ["S", "4e", 0.2533, 0.1385, 0.4985]], "relaxed_in": "r²SCAN+rVV10", "starting_structure": "a calculated one, made by putting other elements into a structure from the Materials Project or the Crystallography Open Database and relaxing it with the learned potential PET-OMat"}, "values": {"host_band_gap_eV": 2.61, "stable_charges": [1, 0, -1], "transition_levels": [{"charges": "+1/0", "above_valence_band_eV": 1.3, "below_conduction_band_eV": 1.31}, {"charges": "0/-1", "above_valence_band_eV": 1.43, "below_conduction_band_eV": 1.18}]}, "ground_state": {"method": "r²SCAN+rVV10", "program": "our DFT code", "energy_above_hull_meV_per_atom": 7, "magnetic_order": "none"}, "notes_on_the_results": {"notes": ["VASP then ran HSE06 on three of the defect's structures and on the perfect cell, with the atoms held. Those are the states that were stable in r²SCAN or might become so, and the hybrid hasn't tested any other charge. The valence-band top is the perfect cell's highest level, moved by r²SCAN's step from its k-point to the true top, and the gap of 2.6 eV is HSE06's by our DFT code.", "As the Fermi level rises through the gap, the defect's charge goes from +1 to 0, then −1. (+1/0) lies 1.30 eV above the valence-band top and 1.31 eV below the conduction-band bottom. (0/−1) lies 1.43 eV above the valence-band top and 1.18 eV below the conduction-band bottom.", "Counting from the valence-band top, the study from r²SCAN+rVV10's energies, in the same gap, has (+1/0) at 1.14 eV; (0/−1) at 1.36 eV.", "At a charge of +1, it has 2 Ge at 1.98 Å, where Se had 2 Ge at 2.37 Å, and lies 0.9 Å off the site. At a charge of 0, with one unpaired electron and 62% of the atoms' spin on one Ge and one S, it has 1 Ge at 1.79 Å, where Se had 2 Ge at 2.37 Å (of which 1 Ge is now 2.82 Å away), and lies 0.9 Å off the site. At a charge of −1, it has 1 Ge at 1.78 Å, where Se had 2 Ge at 2.37 Å (of which 1 Ge is now 2.82 Å away), and lies 1.1 Å off the site, and one Ge atom has moved 0.8 Å towards the defect's site.", "The charge 0 is stable by only 0.06 eV, which is within this method's error, so it may not be stable at all. HSE06 often makes so wide a gap too narrow, by a few tenths of an eV or, in the widest, by over 2 eV, so levels may lie further from one edge or both than is given, and one just inside the true gap may be missed."]}, "run_times": {"this_property": ["Our DFT code, r²SCAN single point, 2 runs (12 atoms): 9 s (36 k-points) and 17 s (126 k-points) on 4 vCPUs (AMD EPYC).", "Our DFT code, r²SCAN single point with band energies, 2 runs (12 atoms, 36 k-points): 8 s (bands at 56 k-points) and 12 s (bands at 95 k-points) on 16 vCPUs (AMD EPYC).", "Our DFT code, r²SCAN single point with band energies, 3 runs (12 atoms): from 13 s (36 k-points, bands at 30 k-points) to 17 s (60 k-points, bands at 4 k-points) on 4 vCPUs (AMD EPYC), summing to 46 s.", "Our DFT code, HSE06 single point with band energies (12 atoms, 45 k-points, bands at 6 k-points): 2.6 min on 16 vCPUs (AMD EPYC).", "Our DFT code, r²SCAN DFPT Γ-point phonons, permittivity and Born charges with their ground state (12 atoms, 60 k-points, further k-points of its own for the field's response): 53 s on 16 vCPUs (AMD EPYC).", "pydefect, finite-size charge corrections, 11 runs: 2 to 3 s each on 4 vCPUs (AMD EPYC), summing to 30 s.", "Its runs, timed or not, include those on the perfect crystal, and the semilocal search for the defect's structures."]}}